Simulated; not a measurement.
{"formula": "CsSnI3", "space_group": "Pnma", "property": "refractive index and optical absorption", "method": {"name": "r²SCAN+rVV10 by independent particles, moved to HSE06's gap, without excitons, local fields, phonons or spin–orbit coupling", "program": "dft", "known_error": "In our tests on 54 crystals with direct gaps over 1.2 eV, it missed the refractive index measured below the gap by 3% on average, while Abbe numbers were about a quarter too high, and absorption near the edge was often only half the measured."}, "notes": ["If p, d or f levels of I form a band edge, spin–orbit coupling mixes them, which can shrink the spread between polarisations.", "The onsets share the error of HSE06's gap. In our tests on 31 oxides and halides of Zn, Cd, Ga, In, Ge, Sn or Sb, HSE06's gap was nearly always narrower than the measured one, by 0.55 eV on average.", "If this is a halide perovskite, its gap with the coupling is far too narrow: in our tests by 0.5 eV with germanium, and in static cubic cells by 1.1 to 2.1 with tin and 1.5 with lead.", "Coordinates of k are in the reciprocal axes of the conventional cell.", "The remaining notes are on the crystal's structure and ground state.", "The gap of a halide in r²SCAN+rVV10 is typically 25 to 35% too narrow, by our tests.", "With spin–orbit coupling a gap in r²SCAN+rVV10 is usually too narrow, so it needn't be nearer the real one than the gap without."], "caution": "Some of these results are doubtful; see the notes after them.", "structure": {"cell": {"a": 10.393, "b": 4.711, "c": 17.707}, "sites": [["Cs", "4c", 0.0856, 0.25, 0.1694], ["Sn", "4c", 0.3442, 0.25, 0.9383], ["I", "4c", 0.204, 0.25, 0.791], ["I", "4c", 0.3349, 0.25, 0.4993], ["I", "4c", 0.4678, 0.25, 0.1183]], "relaxed_in": "r²SCAN+rVV10", "starting_structure": "a measured one from the Crystallography Open Database"}, "values": {"refractive_index_at_long_wavelengths": 2.28, "electronic_permittivity": 5.19, "refractive_index_at_589_nm": 2.46, "refractive_index_at_589_nm_by_polarisation": {"along a": 2.43, "along b": 2.52, "along c": 2.43}, "birefringence_at_long_wavelengths": 0.073, "birefringence_at_589_nm": 0.092, "abbe_number": 8.1, "onset_of_direct_absorption_at_1_per_μm_eV": 2.79, "onset_above_band_gap_eV": 0.11, "onset_of_direct_absorption_at_10_per_μm_eV": 3.47, "direct_absorption_at_589_nm_per_μm": 0, "efficiency_of_an_ideal_solar_cell_0.5_μm_thick_by_direct_absorption_percent": 6.9}, "ground_state": {"method": "r²SCAN+rVV10", "program": "dft", "energy_above_hull_meV_per_atom": 0, "magnetic_order": "none"}, "notes_on_the_results": {"notes": ["Every transition is moved up by 0.39 eV, which makes the least direct gap 2.76 eV, as in HSE06. The band gap in HSE06 is 2.68 eV, and without phonons nothing is absorbed between the two.", "The transition across r²SCAN+rVV10's least direct gap, at a point near k = (0.34, 0, 0), is allowed: its Kane energy 2|p|²/m is 1.24 eV, as a mean over polarisations (2.6 along a, 0.00 along b and 1.2 along c). That is summed over the 2 transitions within about 0.03 eV of the lowest.", "Some polarisation reaches 1 per μm at 2.78 eV, and at 3.02 eV all of them do, a spread of 0.24 eV. By axis, it is first reached at 2.78 eV along a, 3.02 eV along b and 2.78 eV along c.", "Up to 10 eV, the mean ε₂, smoothed by 0.1 eV, has peaks of 7.7 at 4.2 eV, 8.2 at 4.9 eV and 4.5 at 7.9 eV.", "Sunlight (AM1.5G) offers 4.2 mA/cm² above the band gap of 2.68 eV, of which a film 500 nm thick on a mirror, with no reflection at its front, absorbs 3.2 by direct transitions. With only the radiative loss of a perfect absorber with that gap, a film's efficiency would be 6.9%.", "Spin–orbit coupling, which is left out, narrows the least direct gap by 0.19 eV, and may move the onsets by as much. The Abbe number would be lower, with the edge so near to blue light.", "The remaining notes are on the crystal's structure and ground state.", "The ground state's band edges weren't searched for again with spin–orbit coupling, so its gap with that may be too wide."]}, "run_times": {"this_property": ["HSE06 single point with band energies (20 atoms, 10 k-points, bands at 10 k-points): 32 s on 32 vCPUs (AMD EPYC).", "r²SCAN+rVV10 single point with independent-particle optics (20 atoms, 20 k-points, 143 empty bands, k·p interpolation between the k-points): 7.6 min on 16 vCPUs (Intel Xeon).", "r²SCAN+rVV10 single point with independent-particle optics (20 atoms, 20 k-points, 1 k-point for the optics, 45 empty bands): 87 s on 4 vCPUs (Intel Xeon).", "Together these used 2.4 vCPU-hours."]}}